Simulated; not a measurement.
{"formula": "Na4Ce3MnS8", "space_group": "R-3m", "property": "plasma frequency and Fermi velocity", "method": {"name": "r²SCAN", "program": "The DFT code and BoltzTraP2 26.3.1", "known_error": "In our tests on 28 metals, its plasma frequencies missed the measured ones by 13% in the median and were mostly too high, most of all in the magnets Fe and FeSn, at 1.7 and 2.6 times the measured."}, "notes": ["BoltzTraP2 interpolated the bands from 418 irreducible k-points. The sums over the Fermi surface are at 300 K, without spin–orbit coupling. The plasma frequency is Drude's, unscreened. All electrons are taken to have one mean free path λ, which isn't calculated. Correlations that make electrons heavier are left out.", "These are the figures of the magnetic order that is given, and can change much with that order.", "Where Ce's 4f states lie at the Fermi level, their correlation can make the real velocity and plasma frequency far lower.", "The remaining notes are on the crystal's structure and ground state.", "r²SCAN leaves the 4f electron of trivalent Ce at the Fermi level, which can make an insulator a metal. A partly filled 4f shell has several states in r²SCAN, and a calculation can end in one that is up to 0.1 eV per atom above the lowest.", "Without a U, r²SCAN can turn an insulating sulfide or selenide with moments into a metal, as r²SCAN did GaV₄S₈ in our tests, though most such metals had no gap in HSE06 either.", "r²SCAN can give a metal moments that are too large, or that the real one lacks, and can choose the wrong order."], "caution": "Some of these results are doubtful; see the notes after them.", "structure": {"cell": {"a": 8.069, "c": 19.828}, "sites": [["Na", "3a", 0, 0, 0], ["Na", "9e", 0.5, 0, 0], ["Ce", "9d", 0.5, 0, 0.5], ["Mn", "3b", 0, 0, 0.5], ["S", "6c", 0, 0, 0.2458], ["S", "18h", 0.162, 0.838, 0.5756]], "relaxed_in": "r²SCAN", "starting_structure": "a calculated one from the Alexandria database"}, "values": {"plasma_frequency_eV": 0.15, "rms_fermi_velocity_1e5_m_per_s": 0.13, "resistivity_times_mean_free_path_1e-16_ohm_m2": 373, "lowest_plasma_frequency_eV": 0.04, "highest_plasma_frequency_eV": 0.18, "resistivity_times_mean_free_path_along_best_axis_1e-16_ohm_m2": 263, "resistivity_times_mean_free_path_along_worst_axis_1e-16_ohm_m2": null, "spin_polarisation_of_current_percent": 100}, "ground_state": {"method": "r²SCAN", "program": "dft", "energy_above_hull_meV_per_atom": 16, "magnetic_order": "ferromagnetic", "kind_of_order_is_decided_in_this_method": false}, "notes_on_the_results": {"notes": ["The plasma frequency is 0.18 eV in the ab plane and 0.04 along c, with a root mean square of 0.15.", "The resistivity times λ is 263 × 10⁻¹⁶ Ω m² in the ab plane and 2200 along c, with a harmonic mean of 373. A product of over 999 isn't given as a value, since it is only rough, and the k-mesh's noise can make it far too low.", "The mean plasma frequency is 0.15 eV for the majority spin and 0.00 eV for the minority spin, which add in squares. In these sums the two spins have 1.23 and 0.00 states per eV and atom. With one relaxation time, the current's spin polarisation is 100%, in favour of the majority spin.", "A plasma frequency under 0.2 eV may be mostly the k-mesh's noise.", "The remaining notes are on the crystal's structure and ground state.", "The magnetic order is undecided, since the runs disagree on how the lowest states rank.", "The ground state's Fermi level lies about 0.1 eV above a gap of about 0.4 eV, with 2 electrons between them for every 16 atoms, and less than 0.1 eV below a gap of about 0.7 eV, with 1 hole between them for every 16 atoms."]}, "run_times": {"this_property": ["r²SCAN single point with band energies, 5 runs (16 atoms, 576 k-points, spin-polarised): from 1.8 min (bands at 57 k-points) to 3.2 min (bands at 320 k-points) on 16 vCPUs (Intel Xeon), summing to 12 min.", "BoltzTraP2, band interpolation and Boltzmann transport, 3 runs (16 atoms, 3 bands): from 2 s (57 irreducible k-points) to 3 s (418 irreducible k-points) on 4 vCPUs (AMD EPYC), summing to 7 s.", "Together these used 3.2 vCPU-hours."]}}